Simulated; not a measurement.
{"formula": "Sc3Ni4Sn2", "space_group": "P-3m1", "property": "plasma frequency and Fermi velocity", "method": {"name": "r²SCAN", "program": "The DFT code and BoltzTraP2 26.3.1", "known_error": "In our tests on 28 metals, its plasma frequencies missed the measured ones by 13% in the median and were mostly too high, most of all in the magnets Fe and FeSn, at 1.7 and 2.6 times the measured."}, "notes": ["BoltzTraP2 interpolated the bands from 192 irreducible k-points. The sums over the Fermi surface are at 300 K, without spin–orbit coupling. The plasma frequency is Drude's, unscreened. All electrons are taken to have one mean free path λ, which isn't calculated. Correlations that make electrons heavier are left out."], "structure": {"cell": {"a": 4.411, "c": 8.402}, "sites": [["Sc", "1a", 0, 0, 0], ["Sc", "2d", "1/3", "2/3", 0.4115], ["Ni", "2c", 0, 0, 0.3458], ["Ni", "2d", "1/3", "2/3", 0.0933], ["Sn", "2d", "1/3", "2/3", 0.7836]], "relaxed_in": "r²SCAN", "starting_structure": "a calculated one from the Alexandria database"}, "values": {"plasma_frequency_eV": 2.41, "rms_fermi_velocity_1e5_m_per_s": 2.27, "resistivity_times_mean_free_path_1e-16_ohm_m2": 21.1, "lowest_plasma_frequency_eV": 2.12, "highest_plasma_frequency_eV": 2.54, "resistivity_times_mean_free_path_along_best_axis_1e-16_ohm_m2": 19.9, "resistivity_times_mean_free_path_along_worst_axis_1e-16_ohm_m2": 23.7}, "ground_state": {"method": "r²SCAN", "program": "dft", "energy_above_hull_meV_per_atom": 84, "magnetic_order": "none"}, "notes_on_the_results": {"notes": ["The plasma frequency is 2.54 eV in the ab plane and 2.12 along c, with a root mean square of 2.41. On their own k-mesh, these sums have 0.68 states per eV and atom at the Fermi level.", "The resistivity times λ is 19.9 × 10⁻¹⁶ Ω m² in the ab plane and 23.7 along c, with a harmonic mean of 21.1."]}, "run_times": {"this_property": ["r²SCAN single point with band energies (9 atoms, 375 k-points, bands at 69 k-points): 12 s on 4 vCPUs (AMD EPYC).", "r²SCAN single point with band energies, 2 runs (9 atoms, 375 k-points): 9 s (bands at 192 k-points) and 13 s (bands at 320 k-points) on 16 vCPUs (AMD EPYC).", "BoltzTraP2, band interpolation and Boltzmann transport, 2 runs (9 atoms, 7 bands): 3 s (69 irreducible k-points) and 3 s (192 irreducible k-points) on 4 vCPUs (Intel Xeon).", "Together these used 7.1 vCPU-minutes."]}}